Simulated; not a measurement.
{"formula": "Ta3B4", "space_group": "Immm", "property": "pair of antisites", "of": {"defect": "B and Ta on each other's sites", "ends_as": "another defect, in which an exchanged atom lies far from the site that it was given", "charge": 0}, "method": {"name": "r²SCAN supercell, relaxed in a fixed cell", "program": "dft", "known_error": "It wasn't checked against measurement; in seven tests a larger cell changed it by up to 0.34 eV, and may change it by more where the two atoms aren't neighbours or leave their sites."}, "notes": ["Two nearby atoms of unlike elements, from among B and Ta, were exchanged in a supercell of 63 atoms that repeats every 9.4 Å, and all atoms were relaxed in the fixed cell.", "An element's sites are numbered in the order in which the structure lists them.", "The values leave out spin–orbit coupling."], "caution": "Some of these results are doubtful; see the notes after them.", "values": {"energy_to_exchange_two_nearby_atoms_eV": 8.84}, "structure": {"cell": {"a": 3.134, "b": 3.285, "c": 14.01}, "sites": [["Ta", "2a", 0, 0, 0], ["Ta", "4j", 0.5, 0, 0.1852], ["B", "4i", 0, 0, 0.4358], ["B", "4j", 0.5, 0, 0.3666]], "relaxed_in": "r²SCAN", "starting_structure": "a calculated one from the Materials Project"}, "ground_state": {"method": "r²SCAN", "program": "dft", "energy_above_hull_meV_per_atom": 0, "magnetic_order": "none"}, "notes_on_the_results": {"notes": ["The cheapest pair that stays exchanged is B1–Ta2 (3.86 Å), whose exchange takes 8.84 eV.", "The exchanged Ta ends 0.9 Å and the exchanged B ends 0.9 Å from the site that it was given, so the energy is that of what the swap turns into, and not of a plain pair of antisites. The distances that shorten by 0.4 Å or more, to under 3.6 Å, are 1 Ta–Ta from 3.86 to 3.06 Å, 4 B–Ta from 2.91 to 2.37 Å, 2 B–Ta from 3.18 to 2.39 Å, 1 B–B from 2.36 to 1.64 Å, 2 B–Ta from 3.85 to 2.54 Å, 1 B–B from 2.54 to 1.70 Å and 11 more, which may include new bonds. Besides, 2 B and 1 Ta move by 0.9 to 1.6 Å.", "A learned potential (PET-OMat) gave DFT its first guesses, and found no other low minimum by pushing the atoms around this pair, leaving aside any in which it goes back. Also relaxed: B1–Ta2 (3.92 Å), 0.53 eV higher; B2–Ta2 (2.54 Å), 1.27 eV higher. Part of that comparison is only on the relaxation's coarser k-points. B1–Ta2 (2.36 Å), B2–Ta1 (2.49 Å), B2–Ta2 (2.38 Å) and B1–Ta1 (2.44 Å) don't count, since on relaxing one of the two atoms goes back to its own site. Further pairs were relaxed only with that potential, which puts B2–Ta1 (4.00 Å), B2–Ta2 (4.15 Å), B2–Ta2 (4.04 Å) and 3 more higher, though it can misrank them."]}, "run_times": {"this_property": ["The learned potential PET-OMat, relaxations of a supercell with an antisite pair, 2 runs (63 atoms): 34 s (5 defect positions) and 68 s (8 defect positions) on 16 vCPUs (Intel Xeon).", "r²SCAN relaxation in a fixed cell, 9 runs (63 atoms, 3×3×3 k-mesh): from 35 s (4 steps) to 3.1 min (21 steps) on 16 vCPUs (AMD EPYC), summing to 13 min.", "r²SCAN single point, 16 runs (63 atoms): from 38 s (3×3×3 k-mesh, spin-polarised) to 2.8 min (6×6×6 k-mesh) on 16 vCPUs (AMD EPYC), summing to 18 min.", "r²SCAN single point, 2 runs (7 atoms): 5 s (243 k-points) and 13 s (1,944 k-points) on 4 vCPUs (AMD EPYC).", "Together these used 8.7 vCPU-hours.", "Its runs, timed or not, include those on the perfect crystal."]}}